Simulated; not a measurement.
{"property": "XPS core-level shifts at a defect", "host": "4H-SiC", "formula": "SiC", "space_group": "P6_3mc", "defect": "B on a site of C next to N on a site of C", "symbol": "B_C–N_C(0)", "charge": 0, "series": ["Core-level shifts of B in 4H-SiC", "Core-level shifts of N in 4H-SiC", "Core-level shifts of the host's atoms around a guest on a site of C next to N on a site of C in 4H-SiC"], "method": "Every value is calculated by DFT, and not measured, in the plane-wave PAW program VASP 6.6.1. The cell has 160 sites, on a lattice from r²SCAN in our DFT code, with one mean-value k-point, a cutoff of 410 eV and the PAW files B_GW, C, N and Si_GW. The start is the lowest state of this charge in an earlier search of many sites, shapes and spins, in r²SCAN and HSE06. Its relaxation is in the meta-GGA r²SCAN, as a closed shell. That state's bonds, charges and core levels are used to choose at most three atoms, within 5.5 Å of the defect. On that structure, r²SCAN, the screened hybrid HSE06 and the GGA PBEsol give each one's binding energy as the difference of two total energies (ΔSCF), without and with a whole core hole. Its electron leaves the cell, the valence electrons relax, and the atoms and the other core electrons are held. The hole has no spin, and there is no spin–orbit coupling. Such an energy holds a constant of the PAW file, so only its shift is given, from a reference in the same supercell. Our own code aligns each cell with the perfect one by its far atoms' core levels, and takes out the potential of a charged defect's images, as Kumagai and Oba's point charges (Phys. Rev. B 89, 195205) in the crystal's calculated static permittivity. Bader charges are from critic2, with the smooth valence density summed in the whole density's basins, so they can differ from all-electron ones. The warm-ups start from neutral atoms' density, which in a charged cell draws a harmless warning from VASP's mixer (BRMIX).", "definitions": "A positive shift is to a higher binding energy. It's that between two peaks of one sample, with one Fermi level, in the limit of few defects. A defect that moves the Fermi level also moves all the peaks together, which isn't counted. A charged defect's own potential is counted, with no screening by free carriers or by a nearby defect of the other sign. The initial-state part is from the Kohn–Sham core level in the ground state, and the screening part is the rest, which is negative where the electrons screen the hole better than at the reference. The final state is the one that an SCF with a closed shell reached, and there are no satellites, widths or intensities. Few atoms lie beside a dilute defect, so a shift doesn't show that its peak could be seen. A small v is a vacancy.", "lab_check": "This method missed its lab check, whose mark was a mean miss of 25%. On 36 shifts of a host's atom with one or two known bonds changed, r²SCAN's mean miss was 0.63 eV, or 56% of the measured shifts' mean size (59% in HSE06 and 52% in PBEsol). Of the 34 that were measured at 0.3 eV or more, it gave 33 the right sign and 1 almost no shift, but it gave the smaller shift of Si–H in silicon the wrong sign. All are lines of O, C, Si, Ge or As, so no metal's line was checked, and none was measured at a lone defect in a bulk crystal. They are of the same bond at a surface, at an interface or in a film, where its strain, screening and charge differ. Our shift was too large in 13 of the 14 where our defect was charged (mostly O–H), and too small in 15 of the 22 where it was neutral. On 6 shifts between two forms of a guest, mostly in heavily doped or implanted samples, r²SCAN's mean miss was 2.55 eV (89%), with every sign right. Most of that miss is from two shifts in SiO₂ between forms of opposite charge, which it made about 2.5 times too large.", "known_error": "In our tests in r²SCAN, a cell about twice as large moved 35 shifts at 16 charged defects by a mean 0.02 eV (1.5% of their mean size) and at most 0.08, and 12 shifts at 6 neutral ones by a mean 0.04 eV (6%) and at most 0.15, at a deep defect in silicon. A cutoff of 600 eV with harder PAW files for the light elements moved 20 shifts by a mean 0.01 eV (0.7%). Like atoms' core levels in the perfect cells differ by up to 0.04 eV, and mostly by under 0.01, so a shift of under 0.1 eV means little. Searching 61 defects again, with three times the random moves, found a lower state at 7 of their 183 stable charges (4%).", "notes": ["In our test on one pair of gas molecules, the frozen core of this PAW file for B made the B 1s shift 7% larger than all-electron ΔSCF's in PySCF.", "In our tests on a few gas molecules, the frozen core of this PAW file for Si made Si 2p shifts about 10% larger than all-electron ΔSCF's in PySCF with bonds to F or Cl, and about 20% with bonds to O."], "lines": [{"line": "B 1s", "atom": "B1", "which": "the defect's own B", "neighbours_in_r²SCAN": "4 Si at 1.89 to 1.93 Å", "Bader_charge_in_r²SCAN_e": -2.62, "against": "the line of B_Si(-1) in the same crystal", "shift_eV": {"r²SCAN": -3.46, "HSE06": -3.49, "PBEsol": -3.17}, "agreement_between_methods": "The three methods agree on the sign. They span 0.32 eV, or 9% of their mean size.", "parts_in_r²SCAN_eV": {"initial_state": -3.25, "screening": -0.21}, "alignment_and_images_included_in_r²SCAN_eV": 0.41, "reference_sites_in_r²SCAN": [{"neighbours": "4 C at 1.77 to 1.78 Å", "Bader_charge_e": 1.7}]}, {"line": "N 1s", "atom": "N2", "which": "the defect's own N", "neighbours_in_r²SCAN": "4 Si at 1.88 to 1.95 Å", "Bader_charge_in_r²SCAN_e": -2.3, "against": "the line of N_C(+1) in the same crystal", "shift_eV": {"r²SCAN": -0.52, "HSE06": -0.53, "PBEsol": -0.51}, "agreement_between_methods": "The three methods agree on the sign. They span 0.02 eV, or 4% of their mean size.", "parts_in_r²SCAN_eV": {"initial_state": -0.51, "screening": -0.01}, "alignment_and_images_included_in_r²SCAN_eV": -0.34, "reference_sites_in_r²SCAN": [{"neighbours": "4 Si at 1.91 to 1.92 Å", "Bader_charge_e": -2.29}]}, {"line": "Si 2p", "atom": "Si5", "which": "the Si whose bonds the defect changes most, or one of several such, which is on or near a site of its own, 1.9 Å from the nearest part of the defect", "neighbours_in_r²SCAN": "2 C at 1.88 Å, 1 B at 1.89 Å and 1 N at 1.95 Å", "Bader_charge_in_r²SCAN_e": 2.56, "against": "the line of Si on the same kind of site in the perfect crystal", "shift_eV": {"r²SCAN": -0.13, "HSE06": -0.11, "PBEsol": -0.12}, "shift_from_the_mean_line_of_all_its_sites_eV": {"r²SCAN": -0.12, "HSE06": -0.09, "PBEsol": -0.1}, "agreement_between_methods": "The three methods agree on the sign. They span 0.02 eV, or 17% of their mean size.", "parts_in_r²SCAN_eV": {"initial_state": -0.09, "screening": -0.04}, "alignment_and_images_included_in_r²SCAN_eV": 0.0, "reference_sites_in_r²SCAN": [{"share": 0.5, "neighbours": "4 C at 1.88 to 1.89 Å", "Bader_charge_e": 2.74, "shift_from_the_mean_eV": -0.02}, {"is_this_atom's": true, "share": 0.5, "neighbours": "4 C at 1.89 to 1.90 Å", "Bader_charge_e": 2.73, "shift_from_the_mean_eV": 0.02}]}], "structure_in_r²SCAN": {"shape": "One B lies on a 4-fold site of C, with 4 Si at 1.89 to 1.93 Å. One N lies on a 4-fold site of C, with 4 Si at 1.88 to 1.95 Å. Those two atoms are 3.11 Å apart. The site of C that holds B is of kind 2 of 2, which has 4 Si at 1.89 Å in the perfect crystal. The site of C that holds N is of kind 1 of 2, which has 4 Si at 1.88 to 1.90 Å in the perfect crystal.", "largest_force_eV_per_Å": 0.02, "triplet_above_the_closed_shell_at_this_structure_and_k_point_eV": 2.86, "nearest_and_most_shifted_atoms": {"columns": "atom, x, y and z (Å from the defect's middle), Bader charge (e), and initial-state shift (eV; B 1s, C 1s, N 1s and Si 2p) from its own site in the perfect crystal, or for one of the defect's own atoms from its reference", "rows": ["B1 0.782 0.451 -1.265 -2.62 -3.25", "N2 -0.782 -0.451 1.266 -2.30 -0.51", "Si3 -2.314 0.457 1.867 +2.78 +0.69", "Si4 -0.762 -2.233 1.867 +2.78 +0.69", "Si5 -0.773 -0.447 -0.686 +2.56 -0.09", "Si6 0.781 2.258 -0.658 +2.56 -0.72", "Si7 2.346 -0.453 -0.658 +2.56 -0.72", "Si8 0.801 0.463 1.840 +2.76 +0.69", "Si9 0.778 0.447 -3.192 +2.56 -0.66", "C10 -2.287 0.445 3.736 -2.73 +0.18", "C11 -0.757 -2.204 3.736 -2.73 +0.18", "C12 -2.294 -3.086 1.230 -2.73 +0.19", "C13 -3.820 -0.443 1.231 -2.73 +0.18", "C14 0.770 0.443 3.724 -2.73 +0.17", "C15 0.777 -3.079 1.232 -2.73 +0.19", "C16 -2.279 2.213 1.233 -2.73 +0.19"]}, "references": {"B_Si(-1)": "One B lies on a 4-fold site of Si, with 4 C at 1.77 to 1.78 Å. The site of Si that holds B is of kind 2 of 2, which has 4 C at 1.89 to 1.90 Å in the perfect crystal.", "N_C(+1)": "One N lies on a 4-fold site of C, with 4 Si at 1.91 to 1.92 Å. The site of C that holds N is of kind 1 of 2, which has 4 Si at 1.88 to 1.90 Å in the perfect crystal."}, "primitive_cell_Å": ["3.0779 0.0000 0.0000", "-1.5390 2.6655 0.0000", "0.0000 0.0000 10.0772"], "supercell_matrix": [[0, 4, 0], [2, -1, -1], [-5, -2, 0]], "nearest_image_Å": 12.3}, "run_times": ["r²SCAN relaxation in VASP, with core levels and a triplet's single point, 3 runs (160 atoms): 277 to 338 s each on 16 vCPUs (AMD EPYC, Intel Xeon).", "r²SCAN relaxation of the perfect cell in VASP, with core levels and Bader charges (160 atoms): 369 s on 16 vCPUs (AMD EPYC).", "r²SCAN single point in VASP, and its Bader charges in critic2, 4 runs (160 atoms): 152 to 254 s each on 16 vCPUs (AMD EPYC).", "r²SCAN single points without a core hole and with each, in VASP, from a semilocal warm-up, 5 runs (160 atoms): 234 to 752 s each on 16 vCPUs (AMD EPYC, Intel Xeon).", "HSE06 single point without a core hole, in VASP, from a semilocal warm-up, 4 runs (160 atoms): 400 to 734 s each on 16 vCPUs (AMD EPYC).", "HSE06 single point with a core hole, in VASP, from a semilocal warm-up, 9 runs (160 atoms): 397 to 755 s each on 16 vCPUs (AMD EPYC).", "PBEsol single points without a core hole and with each, in VASP, from a semilocal warm-up, 5 runs (160 atoms): 180 to 346 s each on 16 vCPUs (AMD EPYC).", "PBEsol single point without a core hole, in VASP, from a semilocal warm-up (160 atoms): 72 s on 16 vCPUs (AMD EPYC)."]}